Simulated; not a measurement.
{"molecule": "LaCp", "what": "The cross section and rate for the ionisation of (cyclopentadienyl)lanthanum by electrons, with its polarisability, in the gas", "formula": "C5H5La", "ligands": {"Cp": "cyclopentadienyl"}, "about": "Each species is calculated as one molecule in vacuum, in its lowest form found. Molecules are chosen to fill series, and some have never been made.", "series": ["The ions of MCp, in the gas", "The ions of LaX, in the gas", "The ions of LaCpₙ, in the gas"], "method": {"structure": "The lowest form found of the neutral, a singlet, from starts that the learned potential OrbMol-v2 proposed. It was relaxed in ωB97X-D3(BJ), in PySCF.", "cross_section": "The binary-encounter-Bethe (BEB) model of Kim and Rudd (Phys. Rev. A 50, 3954), a formula with no fitted constant, on the binding and kinetic energies of Hartree–Fock orbitals from PySCF 2.15.1. Those are in def2-TZVP. The level with the largest share (97%) of the orbital that ωB97X-D3(BJ)'s ion lacks is moved to ωB97M-V's vertical ionisation energy, as is any that lies above that, and the others keep Hartree–Fock's energies, which are often too deep. The rates depend strongly on those levels, so they're rougher than the peak. It's the total over all the ions that a collision gives, but leaves out excitation followed by autoionisation. Orbitals of like energies are listed together. Atoms beyond Ne have that basis uncontracted, and SBKJC core potentials, after Huo and Kim (Chem. Phys. Lett. 319, 576). Ionisation from those cores is left out.", "on_G₀W₀'s_levels": "The same sum, on ωB97X-D3(BJ)'s orbitals in that basis, with their binding energies from PySCF's G₀W₀ (density-fitted, by analytic continuation), and with no level moved. Each estimates a band of the photoelectron spectrum, without spin–orbit coupling, though beyond about 20 eV a real band often breaks up into satellites. Levels that DFT puts deeper than 40 eV only keep DFT's energies, and are marked so. A level's make-up is Löwdin's, in the free atoms' orbitals. Each spin has levels of its own, which only roughly stand for the ion's multiplets.", "dipole_and_polarisability": "ωB97M-V without its VV10 term, in PySCF, with all electrons in x2c-TZVPPall and diffuse functions. The polarisability is the electronic part alone, from the dipole in small static fields."}, "checks_against_measurements": ["On 1 measured peak cross section of a transition metal's compound, BEB on Hartree–Fock's levels is off by 0.30 Å² (2.0%), but that is too few to judge. BEB on G₀W₀'s levels is off by 9.7%.", "The rates, and the cross sections away from the peak, aren't checked.", "On 23 measured first photoelectron bands of transition metals' compounds (mostly closed shells), G₀W₀ is off by a mean of 0.25 eV (2.6%) and at most 0.7 eV, which passes the limit of 5% that was set beforehand. Their deeper levels aren't checked.", "On 16 measured polarisabilities (of hydrides, halides, three metallocenes and OsO4), ωB97M-V is off by a mean of 0.31 Å³ (3.6%), which passes the limit of 6% that was set beforehand, as do its trends. It had no case like this one, so this counts as unchecked."], "doubts": ["Some of these results are doubtful; see the notes after them."], "vertical_ionisation_energy_eV": {"ωB97M-V": 4.83, "PBE0-D3(BJ)": 4.88, "r²SCAN-D4": 4.96, "B2GP-PLYP-D3(BJ)": 4.91, "CCSD(T)": 4.96}, "Hartree–Fock_orbitals_[binding_eV,kinetic_eV,electrons]": [[4.8, 11.2, 2, "moved to the ionisation energy"], [8.8, 27.8, 4], [13.9, 25.9, 2], [14.3, 36.9, 4], [15.0, 34.6, 4], [19.2, 26.0, 2], [20.1, 35.6, 4], [25.9, 39.8, 4], [27.4, 26.8, 4], [27.9, 24.5, 2], [32.3, 35.5, 2], [48.3, 17.0, 2], [305.5, 435.9, 10]], "BEB_cross_section_Å²": {"8 eV": 4.11, "10 eV": 6.24, "12 eV": 8.14, "15 eV": 10.3, "20 eV": 13.4, "30 eV": 17.1, "50 eV": 19.5, "70 eV": 19.3, "100 eV": 17.9, "200 eV": 13.4, "500 eV": 7.58, "1000 eV": 4.53}, "its_peak": {"eV": 56, "Å²": 19.6}, "BEB_rate_coefficient_for_Maxwellian_electrons_m³_per_s": {"kT = 2 eV": {"value": 9.2e-15, "with_the_methods'_highest_and_lowest_ionisation_energies": [8.3e-15, 9.2e-15]}, "kT = 3 eV": {"value": 2.8e-14, "with_the_methods'_highest_and_lowest_ionisation_energies": [2.6e-14, 2.8e-14]}, "kT = 5 eV": {"value": 8.2e-14, "with_the_methods'_highest_and_lowest_ionisation_energies": [7.8e-14, 8.2e-14]}, "kT = 10 eV": {"value": 2.3e-13, "with_the_methods'_highest_and_lowest_ionisation_energies": [2.2e-13, 2.3e-13]}}, "on_G₀W₀'s_levels": {"G₀W₀_levels_[binding_eV,kinetic_eV,electrons,make-up]": [[5.0, 11.2, 2, "62% La 6s, 33% La 5d"], [8.8, 29.5, 4, "87% C 2p"], [12.7, 27.0, 2, "87% C 2p"], [13.0, 37.4, 4, "78% C 2p"], [13.6, 35.5, 4, "70% C 2p, 27% H 1s"], [17.4, 26.3, 2, "57% C 2p, 29% H 1s"], [17.9, 36.5, 4, "49% C 2p, 25% C 2s"], [22.3, 42.0, 4, "53% C 2s, 28% C 2p"], [24.6, 30.4, 2, "75% La 5p"], [25.2, 24.3, 4, "96% La 5p"], [27.3, 32.9, 2, "48% C 2s, 22% C 2p"], [43.9, 17.3, 2, "98% La 5s", "DFT's"], [279.6, 435.4, 10, "99% C 1s", "DFT's"]], "BEB_cross_section_Å²": {"8 eV": 3.72, "10 eV": 5.83, "12 eV": 7.69, "15 eV": 10.3, "20 eV": 13.8, "30 eV": 18.2, "50 eV": 21.0, "70 eV": 20.8, "100 eV": 19.3, "200 eV": 14.5, "500 eV": 8.16, "1000 eV": 4.87}, "its_peak": {"eV": 56, "Å²": 21.1}, "BEB_rate_coefficient_for_Maxwellian_electrons_m³_per_s": {"kT = 2 eV": 8.3e-15, "kT = 3 eV": 2.7e-14, "kT = 5 eV": 8.1e-14, "kT = 10 eV": 2.4e-13}, "agreement": "Its first level, at 4.97 eV, is 3% above ωB97M-V's vertical ionisation energy without its spin–orbit shift. Its peak is 8% above that on Hartree–Fock's levels, and its rate at kT = 3 eV is 6% below theirs."}, "in_ωB97M-V": {"dipole_moment_D": 0.69, "mean_polarisability_Å³": 36.7}, "atoms_in_ωB97X-D3(BJ)_Å": "La 0.000 0.000 0.000; C 2.543 0.888 -0.497; C 1.871 2.004 0.042; C 1.585 1.732 1.396; C 2.081 0.444 1.696; C 2.674 -0.078 0.524; H 2.898 0.789 -1.513; H 1.619 2.911 -0.491; H 1.082 2.396 2.085; H 2.031 -0.049 2.657; H 3.154 -1.042 0.430", "notes_on_the_results": {"doubts": ["The methods disagree on the spin of LaCp: the triplet is lower in PBE0-D3(BJ) and r²SCAN-D4, by up to 0.06 eV. The relaxed LaCp is taken as the singlet in every method.", "In ωB97M-V, LaCp is a mixture of spins (⟨S²⟩ is 0.45, against 0.00 for a pure singlet), and no energy is corrected for that.", "The lowest state of LaCp⁺ at the neutral's structure differs from the neutral's by more than one electron's orbital, so a spectrum's first strong band may be another's."]}, "run_times": ["ωB97X-D3(BJ) relaxations of a neutral species, with its vibrations, and its single points in four functionals and with spin–orbit coupling, and its ions at that structure, its Hartree–Fock orbitals and its dipole in small fields, in PySCF (11 atoms): 2,425 s on 8 vCPUs (AMD EPYC).", "ωB97X-D3(BJ) single points of a neutral and its cation, with the neutral's Hartree–Fock orbitals and G0W0 levels, in PySCF (11 atoms): 168 s on 8 vCPUs (AMD EPYC)."]}